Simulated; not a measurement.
{"formula": "C6H18CoHgN4Sb2Se5", "space_group": "P-1", "property": "magnetic ground state among collinear orders", "method": {"name": "r²SCAN+rVV10", "program": "dft", "known_error": "On insulators without a U in our tests, it told rightly whether a magnet has a net moment or is an antiferromagnet in 124 of 135, missed measured ordered moments by 0.4 μB on average, and gave an order to 9 of 22 that really have none. Its competing phases and elements may have used any of our builds. Put on one zero, their energies agreed within 0.13 meV per atom in nine of ten, but about one magnetic run in fifty ended in another state."}, "notes": ["The moments are spins alone, and a site's is that within a sphere whose radius is about 0.4 of its atom's shortest bond.", "A label such as N3 counts that element's sites, in the structure's order.", "The values with spin–orbit coupling rest on a further run, with no atom moved and the spins started along c. All the others leave it out.", "Without a U, the gap in r²SCAN+rVV10 of a compound with moments on an open d shell can be several times too narrow."], "caution": "Some of these results are doubtful; see the notes after them.", "structure": {"cell": {"a": 7.467, "b": 10.552, "c": 12.591, "alpha": 69.29, "beta": 79.85, "gamma": 88.17}, "sites": [["N", "2i", 0.0136, 0.2607, 0.275], ["N", "2i", 0.1674, 0.961, 0.2373], ["N", "2i", 0.2133, 0.2252, 0.08], ["N", "2i", 0.4772, 0.2267, 0.209], ["H", "2i", -0.0052, 0.1143, 0.0689], ["H", "2i", 0.0373, 0.3655, 0.9848], ["H", "2i", 0.0312, 0.9353, 0.2649], ["H", "2i", 0.0589, 0.3457, 0.2852], ["H", "2i", 0.0838, 0.7842, 0.654], ["H", "2i", 0.1541, 0.6125, 0.8378], ["H", "2i", 0.1462, 0.7846, 0.8275], ["H", "2i", 0.1648, 0.4267, 0.064], ["H", "2i", 0.1567, 0.9017, 0.0931], ["H", "2i", 0.1799, 0.1412, 0.9535], ["H", "2i", 0.2358, 0.8805, 0.2823], ["H", "2i", 0.362, 0.9805, 0.0917], ["H", "2i", 0.3633, 0.6465, 0.9505], ["H", "2i", 0.4018, 0.3456, 0.9326], ["H", "2i", 0.4313, 0.4192, 0.0989], ["H", "2i", 0.435, 0.8506, 0.7888], ["H", "2i", 0.4736, 0.1836, 0.0092], ["H", "2i", 0.4857, 0.7271, 0.7387], ["Hg", "2i", 0.159, 0.3328, 0.7196], ["Co", "2i", 0.2243, 0.1309, 0.2733], ["Sb", "2i", 0.2982, 0.5736, 0.378], ["Sb", "2i", 0.4287, 0.1719, 0.5326], ["C", "2i", 0.0647, 0.6983, 0.8313], ["C", "2i", 0.0894, 0.3384, 0.0662], ["C", "2i", 0.1434, 0.1186, 0.0469], ["C", "2i", 0.2138, 0.983, 0.113], ["C", "2i", 0.3999, 0.2708, 0.0197], ["C", "2i", 0.4944, 0.3273, 0.0911], ["Se", "2i", 0.1258, 0.342, 0.4959], ["Se", "2i", 0.1644, 0.6145, 0.1924], ["Se", "2i", 0.2542, 0.003, 0.4756], ["Se", "2i", 0.3192, 0.0885, 0.7537], ["Se", "2i", 0.4028, 0.5263, 0.6858]], "relaxed_in": "r²SCAN+rVV10", "starting_structure": "a measured one from the Crystallography Open Database"}, "values": {"magnetic_order": "antiferromagnetic", "kind_of_order_is_decided_in_this_method": true, "net_moment_μB_per_formula_unit": 0.0, "site_moments_μB": {"N3": [0.05, -0.05], "Co": [2.41, -2.41], "Se3": [0.04, -0.04]}, "with_spin_orbit": {"sizes_of_spin_moments_μB": {"Co": 2.41}}, "without_it_on_the_same_k_points": {"sizes_of_spin_moments_μB": {"Co": 2.41}}, "list_of_orders": [{"order": "the ground state's order (spins opposed in all of the Co–Co pairs at 5.84 Å, all at 7.32 Å, all at 8.64 Å and all at 8.90 Å)", "energy_meV_per_magnetic_atom": -1.2}, {"order": "spins opposed in all of the Co–Co pairs at 5.84 Å, all at 7.32 Å, none at 8.64 Å and all at 8.90 Å", "energy_meV_per_magnetic_atom": -1.2}, {"order": "spins opposed in all of the Co–Co pairs at 5.84 Å, all at 7.32 Å, all at 8.64 Å and none at 8.90 Å", "energy_meV_per_magnetic_atom": -1.2}, {"order": "spins opposed in all of the Co–Co pairs at 5.84 Å, all at 7.32 Å, none at 8.64 Å and none at 8.90 Å", "energy_meV_per_magnetic_atom": -1.2}, {"order": "parallel spins", "energy_meV_per_magnetic_atom": 0}]}, "ground_state": {"method": "r²SCAN+rVV10", "program": "dft", "energy_above_hull_meV_per_atom": 71}, "notes_on_the_results": {"notes": ["By their coarse meshes of k-points, the list's energies can be several meV off.", "Spins are opposed in all of the Co–Co pairs at 5.84 Å and in all at 7.32 Å. The spins form alternating (001) layers, 5.2 to 6.3 Å apart.", "This is the lowest state found from 17 collinear starts. The list's distances and energies, per Co, are from rougher runs with fewer k-points, on the structure relaxed from parallel spins. With the full k-points, and relaxed only where that promised a gain, this state lies 1.2 meV per Co below parallel spins. Relaxing this order promised next to no gain, so its structure is the one to which the parallel start relaxed. The list leaves out further states, from −1.1 up."]}}